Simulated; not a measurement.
{"material": "amorphous In₄₁Sn₃₀Mg₁₇Ge₁₂ oxide", "family": "amorphous oxide semiconductors", "design": {"base": "In", "second": "Mg", "second_percent": 17, "third": "Sn", "third_percent": 30, "fourth": "Ge", "fourth_percent": 12}, "nominal_atomic_percent": {"Ge": 4.57, "In": 15.62, "Mg": 6.48, "O": 61.9, "Sn": 11.43}, "method": "One cell of this glass, which learned potentials quenched from the melt and DFT then relaxed. One cell's values scatter about the glass's. Springs kept the hot anions from pairing. So fast a quench leaves more disorder than a real glass has, and the composition may really crystallise or unmix. VASP then calculated the cells in r²SCAN+rVV10 at one k-point, without spin. A cell counts as relaxed if no force is over 0.15 eV/Å. A learned potential proposes how the ions follow a strain or a field, and directions in which it slides are pinned. That can leave one cell's modulus a fifth too high. The moduli are Voigt's averages, an upper bound. Neighbours are counted within 1.32 times the cation's usual distance to its three nearest anions, and their means are over the cations. The mean bond length averages each kind of bond's median. The formation energy is from the elements' crystals and molecules, whose runs had their own cutoff and k-meshes, with no correction. The electrons' responses are plain r²SCAN's. ε∞ is from our DFT code, by perturbation theory on a 3×3×3 mesh, with the cells as VASP had relaxed them. The ions' part of κ is VASP's, with Born charges from a finite field at one k-point. The spectrum is VASP's, of independent electrons on a 3×3×3 mesh, with the empty bands raised by HSE06's shift. Tauc's line is fitted where α is 30,000 to 200,000 per cm, and no gap is given where it ends well below the cells' lowest transitions. The index is at 633 nm, from our DFT code's ε∞, with that spectrum's dispersion.", "check_against_measurements": {"summary": "Against measurements on dense films and bulk glasses of oxides and oxynitrides, this method's mean error, and its root-mean-square error in a change, were: density 1% low and 5% (45 cases); Young's modulus 18% low and 21% (29 cases); index 1% high and 3% (34 cases); dielectric constant κ 3% low and 37% (76 cases); Tauc gap 13% low and 23% (31 cases, and 1 with no value). Over amorphous materials of all sorts, they were 1% high and 2% for 50 bond lengths, and 1% high and 13% for 53 coordination numbers. No formation energy or thermal conductivity was compared. Those cases had ε∞ from VASP's finite field at one k-point, so the index and κ with our DFT code's ε∞ haven't been compared with measurements.", "properties": {"density": {"bar": "met", "least_change_taken_as_resolved": "12%"}, "Young's modulus": {"bar": "missed, with an error in a change of 21% (23% among films), against a bar of 11% and 64% for predicting no change", "least_change_taken_as_resolved": "26%"}, "refractive index": {"bar": "missed, with an error in a change of 4.1% among films, against a bar of 3.5% and 19% for predicting no change", "least_change_taken_as_resolved": "7%"}, "dielectric constant κ": {"bar": "missed, with an error in a change of 37% (45% among films), against a bar of 15% and 90% for predicting no change", "least_change_taken_as_resolved": "57%"}, "mean bond length": {"bar": "missed, with an error in a change of 2.7% among films, against a bar of 2% and 22% for predicting no change", "least_change_taken_as_resolved": "4%"}, "mean coordination number": {"bar": "missed, with an error in a change of 13% (15% among films), against a bar of 10% and 69% for predicting no change", "least_change_taken_as_resolved": "17%"}}}, "atoms_in_the_cell": {"Ge": 5, "In": 16, "Mg": 6, "O": 62, "Sn": 11}, "density_g_per_cm3": 6.169, "youngs_modulus_gpa": 125.15, "mean_coordination": 5.474, "mean_bond_length_angstrom": 2.065, "formation_energy_ev_per_atom": -1.917, "static_dielectric_constant": 16.531, "refractive_index": 2.073, "bulk_modulus_gpa": 120.332, "shear_modulus_gpa": 47.167, "electronic_dielectric_constant": 4.105, "hse06_gap_between_levels_at_gamma_ev": 2.556, "failures": [], "structure_from_the_learned_potential": {"cubic_cell_side_angstrom": 10.792, "positions_angstrom": {"Ge": [[3.809, 5.051, 5.47], [4.318, 10.387, 6.751], [0.136, 3.461, 2.458], [3.864, 7.319, 2.588], [7.599, 10.616, 9.286]], "In": [[4.907, 2.128, 4.17], [9.413, 7.852, 7.918], [1.261, 8.463, 5.916], [9.458, 9.286, 0.515], [4.382, 10.239, 0.119], [3.211, 2.166, 1.605], [0.35, 5.251, 5.386], [3.012, 5.027, 0.09], [9.111, 4.05, 8.315], [0.404, 2.59, 10.125], [5.936, 2.283, 10.702], [3.066, 2.118, 8.547], [8.527, 1.604, 1.652], [8.169, 3.697, 4.61], [1.649, 2.028, 5.262], [5.332, 5.065, 8.489]], "Mg": [[1.045, 0.065, 0.815], [7.017, 9.57, 6.297], [1.584, 7.821, 0.02], [5.022, 7.56, 5.255], [4.147, 7.876, 8.438], [9.896, 10.41, 3.81]], "O": [[5.986, 0.448, 1.153], [8.403, 8.735, 9.538], [5.777, 7.003, 9.142], [10.552, 0.872, 5.159], [6.777, 1.421, 9.009], [4.899, 3.232, 2.368], [3.119, 8.854, 9.939], [7.617, 8.68, 1.382], [4.413, 6.025, 1.453], [5.112, 4.283, 10.574], [9.217, 6.145, 9.127], [6.313, 3.118, 5.244], [9.485, 8.336, 3.849], [4.748, 3.073, 7.842], [1.824, 3.677, 1.329], [1.038, 6.924, 4.433], [4.152, 6.066, 4.031], [0.008, 1.896, 1.382], [5.815, 0.558, 6.38], [9.07, 5.46, 5.255], [1.064, 6.022, 10.223], [4.983, 8.562, 1.667], [0.123, 9.819, 7.406], [2.22, 7.558, 1.871], [9.79, 1.975, 8.718], [9.632, 3.877, 10.403], [5.189, 8.85, 6.773], [1.213, 9.546, 4.114], [2.03, 3.748, 9.33], [2.3, 5.433, 6.309], [5.07, 0.094, 3.687], [9.317, 2.825, 3.17], [2.726, 1.54, 3.535], [3.55, 3.34, 5.254], [8.088, 0.162, 3.128], [2.689, 8.76, 7.332], [0.536, 9.343, 10.215], [10.365, 7.464, 1.084], [10.696, 9.914, 2.053], [10.359, 5.079, 2.087], [8.629, 0.345, 10.686], [2.834, 10.678, 1.595], [8.542, 2.422, 6.439], [3.716, 8.451, 4.006], [3.702, 0.127, 8.31], [0.111, 4.347, 7.301], [8.261, 10.528, 7.6], [7.318, 3.206, 1.125], [6.586, 8.442, 4.253], [8.121, 7.932, 6.321], [0.429, 7.044, 7.268], [3.986, 1.631, 10.536], [1.397, 1.629, 7.248], [5.016, 5.884, 6.456], [7.121, 4.108, 8.02], [7.52, 6.033, 0.595], [3.348, 6.036, 8.91], [1.599, 0.889, 9.875], [7.134, 5.436, 3.425], [0.86, 3.639, 4.1], [3.119, 0.088, 5.592], [6.102, 9.643, 9.705]], "Sn": [[0.445, 7.988, 2.869], [6.799, 7.787, 10.571], [1.757, 9.988, 8.709], [3.081, 10.309, 3.607], [8.094, 7.056, 4.464], [1.483, 5.515, 8.247], [6.556, 2.342, 7.148], [10.022, 0.957, 7.064], [6.158, 4.824, 1.664], [9.71, 5.727, 0.275], [6.465, 9.837, 2.612]]}}, "structure_relaxed_by_dft": {"cubic_cell_side_angstrom": 10.772, "positions_angstrom": {"Ge": [[3.813, 5.029, 5.465], [4.308, 10.363, 6.738], [0.169, 3.471, 2.447], [3.862, 7.3, 2.579], [7.576, 10.578, 9.261]], "In": [[4.899, 2.11, 4.18], [9.391, 7.85, 7.912], [1.268, 8.43, 5.898], [9.436, 9.276, 0.512], [4.363, 10.232, 0.11], [3.208, 2.177, 1.608], [0.357, 5.234, 5.375], [3.006, 5.028, 0.094], [9.092, 4.058, 8.3], [0.386, 2.574, 10.087], [5.939, 2.281, 10.668], [3.067, 2.119, 8.542], [8.529, 1.607, 1.65], [8.164, 3.68, 4.6], [1.649, 2.012, 5.264], [5.327, 5.063, 8.48]], "Mg": [[1.044, 0.071, 0.815], [7.007, 9.545, 6.247], [1.57, 7.809, 0.012], [5.018, 7.543, 5.249], [4.142, 7.87, 8.428], [9.89, 10.391, 3.804]], "O": [[5.983, 0.454, 1.149], [8.355, 8.718, 9.53], [5.762, 6.995, 9.139], [10.539, 0.878, 5.143], [6.749, 1.402, 8.97], [4.895, 3.235, 2.388], [3.097, 8.839, 9.914], [7.616, 8.667, 1.404], [4.417, 6.012, 1.439], [5.102, 4.268, 10.55], [9.201, 6.137, 9.11], [6.293, 3.146, 5.234], [9.475, 8.312, 3.855], [4.732, 3.08, 7.819], [1.839, 3.708, 1.374], [1.045, 6.898, 4.411], [4.147, 6.044, 4.018], [0.036, 1.892, 1.372], [5.799, 0.567, 6.342], [9.06, 5.444, 5.25], [1.049, 6.008, 10.205], [4.993, 8.534, 1.643], [0.108, 9.787, 7.376], [2.22, 7.538, 1.858], [9.749, 1.962, 8.699], [9.605, 3.867, 10.395], [5.193, 8.83, 6.763], [1.21, 9.523, 4.106], [2.019, 3.74, 9.326], [2.307, 5.431, 6.305], [5.052, 0.088, 3.669], [9.32, 2.832, 3.155], [2.701, 1.533, 3.517], [3.536, 3.314, 5.258], [8.083, 0.169, 3.133], [2.701, 8.763, 7.301], [0.514, 9.324, 10.171], [10.342, 7.458, 1.075], [10.682, 9.897, 2.047], [10.346, 5.089, 2.09], [8.605, 0.352, 10.662], [2.831, 10.64, 1.585], [8.519, 2.401, 6.412], [3.716, 8.434, 3.998], [3.708, 0.131, 8.303], [0.115, 4.324, 7.291], [8.242, 10.485, 7.569], [7.31, 3.202, 1.129], [6.581, 8.446, 4.254], [8.084, 7.886, 6.32], [0.433, 7.034, 7.267], [3.979, 1.639, 10.524], [1.392, 1.595, 7.255], [5.022, 5.875, 6.446], [7.108, 4.101, 8.009], [7.503, 6.027, 0.608], [3.341, 6.034, 8.899], [1.602, 0.884, 9.864], [7.118, 5.439, 3.423], [0.879, 3.631, 4.101], [3.114, 0.101, 5.573], [6.065, 9.624, 9.694]], "Sn": [[0.442, 7.965, 2.856], [6.745, 7.784, 10.594], [1.746, 9.983, 8.678], [3.064, 10.287, 3.592], [8.077, 7.034, 4.457], [1.48, 5.506, 8.235], [6.538, 2.344, 7.125], [9.992, 0.947, 7.044], [6.146, 4.808, 1.67], [9.677, 5.721, 0.28], [6.458, 9.832, 2.609]]}}, "run_times": ["r²SCAN response to a field in our DFT code, 4 runs (100 to 103 atoms): 27 to 33 s each on one H100."]}